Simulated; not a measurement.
{"formula": "SrCaMg2Au4", "space_group": "R-3m", "property": "plasma frequency and Fermi velocity", "method": {"name": "r²SCAN", "program": "The DFT code and BoltzTraP2 26.3.1", "known_error": "In our tests on 28 metals, its plasma frequencies missed the measured ones by 13% in the median and were mostly too high, most of all in the magnets Fe and FeSn, at 1.7 and 2.6 times the measured."}, "notes": ["BoltzTraP2 interpolated the bands from 1008 irreducible k-points. The sums over the Fermi surface are at 300 K, without spin–orbit coupling. The plasma frequency is Drude's, unscreened. All electrons are taken to have one mean free path λ, which isn't calculated. Correlations that make electrons heavier are left out."], "structure": {"cell": {"a": 4.66, "c": 30.007}, "sites": [["Sr", "3a", 0, 0, 0], ["Ca", "3b", 0, 0, 0.5], ["Mg", "6c", 0, 0, 0.2451], ["Au", "6c", 0, 0, 0.1085], ["Au", "6c", 0, 0, 0.3993]], "relaxed_in": "r²SCAN", "starting_structure": "a calculated one from the Alexandria database"}, "values": {"plasma_frequency_eV": 5.6, "rms_fermi_velocity_1e5_m_per_s": 8.16, "resistivity_times_mean_free_path_1e-16_ohm_m2": 13.5, "lowest_plasma_frequency_eV": 3.82, "highest_plasma_frequency_eV": 6.3, "resistivity_times_mean_free_path_along_best_axis_1e-16_ohm_m2": 10.9, "resistivity_times_mean_free_path_along_worst_axis_1e-16_ohm_m2": 25.7}, "ground_state": {"method": "r²SCAN", "program": "dft", "energy_above_hull_meV_per_atom": 29, "magnetic_order": "none"}, "notes_on_the_results": {"notes": ["The plasma frequency is 6.30 eV in the ab plane and 3.82 along c, with a root mean square of 5.60. On their own k-mesh, these sums have 0.42 states per eV and atom at the Fermi level.", "The resistivity times λ is 10.9 × 10⁻¹⁶ Ω m² in the ab plane and 25.7 along c, with a harmonic mean of 13.5."]}, "run_times": {"this_property": ["r²SCAN single point with band energies (8 atoms, 338 k-points, bands at 50 k-points): 21 s on 4 vCPUs (AMD EPYC).", "r²SCAN single point with band energies, 6 runs (8 atoms, 338 k-points): from 9 s (bands at 144 k-points) to 22 s (bands at 1,008 k-points) on 16 vCPUs (AMD EPYC), summing to 97 s.", "BoltzTraP2, band interpolation and Boltzmann transport, 4 runs (8 atoms, 5 bands): from 8 s (50 irreducible k-points) to 14 s (1,008 irreducible k-points) on 4 vCPUs (AMD EPYC), summing to 42 s.", "Together these used 30 vCPU-minutes."]}}